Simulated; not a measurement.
{"series": "ZnO with n Mg on cation sites, in a cell of 48 formula units, as a film at -3% strain", "what_changes": "the number n", "about": "These values are gathered from the members' own records, and the series may have further members that aren't given here. A pair of members is compared in the methods that have both. The methods disagree on it if two put it in opposite orders, each by more than any stated margin, and it's otherwise too close to tell if one is within that margin. Signs are counted likewise. A percentage is null where the mean size is within the margin. Agreement between methods doesn't show that they're right.", "quantities": [{"quantity": "the wurtzite phase's gap, in eV", "methods_and_checks": ["DFT, from structures that the learned potential PET-MAD proposed. Each semilocal functional has its own relaxations, and any other method is a single point on those of r²SCAN+rVV10. A film is a bulk cell, strained from its own composition's stress-free wurtzite phase. The gap counts a defect's level. The nearest checks against measurements follow. The HSE06 gap, against AlScN, AlBN, AlYN and ZnMgO films: 12% off on 13 values (mark 10%); the changes are 39% off; 7 of 8 go the right way. This missed our marks."], "members": [{"member": "n = 0 (Zn48O48)", "r²SCAN+rVV10": 1.17, "r²SCAN": 1.21, "PBEsol": 0.67, "LDA": 0.77, "HSE06": 2.52, "G₀W₀@r²SCAN": 3.05}, {"member": "n = 8 (Zn40Mg8O48)", "r²SCAN+rVV10": 1.59, "r²SCAN": 1.63, "PBEsol": 1.06, "LDA": 1.16, "HSE06": 2.92}, {"member": "n = 16 (Zn32Mg16O48)", "r²SCAN+rVV10": 1.99, "r²SCAN": 2.04, "PBEsol": 1.44, "LDA": 1.55, "HSE06": 3.31}, {"member": "n = 24 (Zn24Mg24O48)", "r²SCAN+rVV10": 2.42, "r²SCAN": 2.46, "PBEsol": 1.83, "LDA": 1.95, "HSE06": 3.71}, {"member": "n = 32 (Mg32Zn16O48)", "r²SCAN+rVV10": 2.94, "r²SCAN": 2.98, "PBEsol": 2.31, "LDA": 2.45, "HSE06": 4.19}], "agreement": {"margin": 0.03, "all methods": {"on_each_member's_sign": {"agree": 5, "disagree": 0}, "on_each_pair's_order": {"agree": 10, "disagree": 0}}, "r²SCAN against r²SCAN+rVV10": {"on_each_member's_sign": {"agree": 5, "disagree": 0}, "on_each_pair's_order": {"agree": 10, "disagree": 0}, "mean_difference": 0.042, "mean_absolute_difference_as_percent_of_the_mean_size": 2.1, "mean_absolute_difference_in_changes_between_members_as_percent_of_their_mean_size": 0.5}, "PBEsol against r²SCAN+rVV10": {"on_each_member's_sign": {"agree": 5, "disagree": 0}, "on_each_pair's_order": {"agree": 10, "disagree": 0}, "mean_difference": -0.56, "mean_absolute_difference_as_percent_of_the_mean_size": 27.7, "mean_absolute_difference_in_changes_between_members_as_percent_of_their_mean_size": 7.3}, "LDA against r²SCAN+rVV10": {"on_each_member's_sign": {"agree": 5, "disagree": 0}, "on_each_pair's_order": {"agree": 10, "disagree": 0}, "mean_difference": -0.446, "mean_absolute_difference_as_percent_of_the_mean_size": 22.1, "mean_absolute_difference_in_changes_between_members_as_percent_of_their_mean_size": 5.0}, "HSE06 against r²SCAN+rVV10": {"on_each_member's_sign": {"agree": 5, "disagree": 0}, "on_each_pair's_order": {"agree": 10, "disagree": 0}, "mean_difference": 1.31, "mean_absolute_difference_as_percent_of_the_mean_size": 64.7, "mean_absolute_difference_in_changes_between_members_as_percent_of_their_mean_size": 5.5}}}, {"quantity": "the barrier to uniform reversal by the layered hexagonal structure, in meV per formula unit", "methods_and_checks": ["DFT, from structures that the learned potential PET-MAD proposed. Each semilocal functional has its own relaxations, and any other method is a single point on those of r²SCAN+rVV10. A film is a bulk cell, strained from its own composition's stress-free wurtzite phase. A barrier is its top over the starting state, so it leaves out the larger climb from any lower structure on the way. Barriers have no measured values. The nearest checks against measurements follow, for r²SCAN+rVV10. The steepest slope of a uniform reversal's energy against its polarisation, in stress-free cells, against alloy films' coercive fields: 4.0 times as large on 9 values (mark 50%). This missed our marks. In clamped AlScN it's 6 times. Films switch by nuclei and moving walls. That slope's relative changes, against those of coercive fields: the changes are 39% off; 12 of 14 go the right way. This met our marks."], "members": [{"member": "n = 0 (Zn48O48)", "r²SCAN+rVV10": 469.0, "r²SCAN": 450.0, "PBEsol": 442.9, "LDA": 490.4, "HSE06": 489.0, "RPA@r²SCAN": 501.1}, {"member": "n = 8 (Zn40Mg8O48)", "note": "Its own record lists a doubt. In LDA the band by the layered hexagonal structure settled on another way than in r²SCAN+rVV10, so its top (377.0 meV per formula unit) isn't counted as this route's barrier.", "r²SCAN+rVV10": 379.3, "r²SCAN": 367.1, "PBEsol": 346.3, "HSE06": 385.4}, {"member": "n = 16 (Zn32Mg16O48)", "note": "Its own record lists a doubt. In LDA the band by the layered hexagonal structure settled on another way than in r²SCAN+rVV10, so its top (359.4 meV per formula unit) isn't counted as this route's barrier.", "r²SCAN+rVV10": 362.6, "r²SCAN": 352.0, "PBEsol": 332.1, "HSE06": 366.5}, {"member": "n = 24 (Zn24Mg24O48)", "r²SCAN+rVV10": 372.8, "r²SCAN": 364.2, "PBEsol": 342.1, "LDA": 368.0, "HSE06": 390.7}, {"member": "n = 32 (Mg32Zn16O48)", "r²SCAN+rVV10": 220.2, "r²SCAN": 241.0, "PBEsol": 216.3, "LDA": 207.3, "HSE06": 265.9}], "agreement": {"margin": 2.0, "all methods": {"on_each_member's_sign": {"agree": 5, "disagree": 0}, "on_each_pair's_order": {"agree": 9, "disagree": 1}}, "r²SCAN against r²SCAN+rVV10": {"on_each_member's_sign": {"agree": 5, "disagree": 0}, "on_each_pair's_order": {"agree": 10, "disagree": 0}, "mean_difference": -5.92, "mean_absolute_difference_as_percent_of_the_mean_size": 3.9, "mean_absolute_difference_in_changes_between_members_as_percent_of_their_mean_size": 16.2}, "PBEsol against r²SCAN+rVV10": {"on_each_member's_sign": {"agree": 5, "disagree": 0}, "on_each_pair's_order": {"agree": 10, "disagree": 0}, "mean_difference": -24.8, "mean_absolute_difference_as_percent_of_the_mean_size": 6.9, "mean_absolute_difference_in_changes_between_members_as_percent_of_their_mean_size": 12.2}, "HSE06 against r²SCAN+rVV10": {"on_each_member's_sign": {"agree": 5, "disagree": 0}, "on_each_pair's_order": {"agree": 9, "disagree": 1}, "mean_difference": 18.7, "mean_absolute_difference_as_percent_of_the_mean_size": 5.2, "mean_absolute_difference_in_changes_between_members_as_percent_of_their_mean_size": 19.0}, "LDA against r²SCAN+rVV10": {"on_each_member's_sign": {"agree": 3, "disagree": 0}, "on_each_pair's_order": {"agree": 3, "disagree": 0}, "mean_difference": 1.23, "mean_absolute_difference_as_percent_of_the_mean_size": 3.7, "mean_absolute_difference_in_changes_between_members_as_percent_of_their_mean_size": 13.8}}}, {"quantity": "the barrier on the lowest free path found, in meV per formula unit", "methods_and_checks": ["DFT, from structures that the learned potential PET-MAD proposed. Each semilocal functional has its own relaxations, and any other method is a single point on those of r²SCAN+rVV10. A film is a bulk cell, strained from its own composition's stress-free wurtzite phase. A barrier is its top over the starting state, so it leaves out the larger climb from any lower structure on the way. On a free path the rows of atoms needn't reverse in step, so its barrier depends on the cell's size. The main method is r²SCAN+rVV10. The other methods have only the saddle that is highest in the main one. Barriers have no measured values. The nearest checks against measurements follow, for r²SCAN+rVV10. The steepest slope of a uniform reversal's energy against its polarisation, in stress-free cells, against alloy films' coercive fields: 4.0 times as large on 9 values (mark 50%). This missed our marks. In clamped AlScN it's 6 times. Films switch by nuclei and moving walls. That slope's relative changes, against those of coercive fields: the changes are 39% off; 12 of 14 go the right way. This met our marks."], "members": [{"member": "n = 0 (Zn48O48)", "r²SCAN+rVV10": 85.6, "r²SCAN": 77.6, "PBEsol": 74.5, "LDA": 84.5, "HSE06": 71.0}, {"member": "n = 8 (Zn40Mg8O48)", "r²SCAN+rVV10": 75.0, "r²SCAN": 67.8, "PBEsol": 65.4, "LDA": 74.8, "HSE06": 61.0}, {"member": "n = 16 (Zn32Mg16O48)", "r²SCAN+rVV10": 72.1, "r²SCAN": 65.5, "PBEsol": 63.1, "LDA": 71.6, "HSE06": 58.8}, {"member": "n = 24 (Zn24Mg24O48)", "r²SCAN+rVV10": 68.7, "r²SCAN": 63.0, "PBEsol": 60.1, "LDA": 67.4, "HSE06": 57.5}, {"member": "n = 32 (Mg32Zn16O48)", "r²SCAN+rVV10": 71.8, "r²SCAN": 66.9, "PBEsol": 64.1, "LDA": 70.3, "HSE06": 61.7}], "agreement": {"margin": 2.0, "all methods": {"on_each_member's_sign": {"agree": 5, "disagree": 0}, "on_each_pair's_order": {"agree": 7, "disagree": 0, "too_close_to_tell": 3}}, "r²SCAN against r²SCAN+rVV10": {"on_each_member's_sign": {"agree": 5, "disagree": 0}, "on_each_pair's_order": {"agree": 8, "disagree": 0, "too_close_to_tell": 2}, "mean_difference": -6.48, "mean_absolute_difference_as_percent_of_the_mean_size": 8.7, "mean_absolute_difference_in_changes_between_members_as_percent_of_their_mean_size": 20.8}, "PBEsol against r²SCAN+rVV10": {"on_each_member's_sign": {"agree": 5, "disagree": 0}, "on_each_pair's_order": {"agree": 8, "disagree": 0, "too_close_to_tell": 2}, "mean_difference": -9.2, "mean_absolute_difference_as_percent_of_the_mean_size": 12.3, "mean_absolute_difference_in_changes_between_members_as_percent_of_their_mean_size": 21.1}, "LDA against r²SCAN+rVV10": {"on_each_member's_sign": {"agree": 5, "disagree": 0}, "on_each_pair's_order": {"agree": 9, "disagree": 0, "too_close_to_tell": 1}, "mean_difference": -0.92, "mean_absolute_difference_as_percent_of_the_mean_size": 1.2, "mean_absolute_difference_in_changes_between_members_as_percent_of_their_mean_size": 9.2}, "HSE06 against r²SCAN+rVV10": {"on_each_member's_sign": {"agree": 5, "disagree": 0}, "on_each_pair's_order": {"agree": 7, "disagree": 0, "too_close_to_tell": 3}, "mean_difference": -12.6, "mean_absolute_difference_as_percent_of_the_mean_size": 16.9, "mean_absolute_difference_in_changes_between_members_as_percent_of_their_mean_size": 31.9}}}, {"quantity": "the polarisation that reverses by the layered hexagonal structure, in μC/cm²", "methods_and_checks": ["DFT, from structures that the learned potential PET-MAD proposed. Each semilocal functional has its own relaxations, and any other method is a single point on those of r²SCAN+rVV10. A film is a bulk cell, strained from its own composition's stress-free wurtzite phase. The nearest checks against measurements follow, for r²SCAN+rVV10. The polarisation, against the remanent one of AlScN, AlBN, AlYN, AlGdN, GaScN and ZnMgO films: 7% off on 15 values (mark 10%); the changes are 37% off; 6 of 6 go the right way. This met our marks."], "members": [{"member": "n = 0 (Zn48O48)", "r²SCAN+rVV10": 99.2, "r²SCAN": 98.1, "PBEsol": 99.0, "LDA": 102.2}, {"member": "n = 8 (Zn40Mg8O48)", "r²SCAN+rVV10": 97.6, "r²SCAN": 96.7, "PBEsol": 97.4, "LDA": 100.5}, {"member": "n = 16 (Zn32Mg16O48)", "r²SCAN+rVV10": 96.0, "r²SCAN": 95.3, "PBEsol": 95.7, "LDA": 98.6}, {"member": "n = 24 (Zn24Mg24O48)", "r²SCAN+rVV10": 94.3, "r²SCAN": 93.7, "PBEsol": 93.9, "LDA": 96.6}, {"member": "n = 32 (Mg32Zn16O48)", "r²SCAN+rVV10": 92.3, "r²SCAN": 92.0, "PBEsol": 91.8, "LDA": 94.3}], "agreement": {"margin": 0.3, "all methods": {"on_each_member's_sign": {"agree": 5, "disagree": 0}, "on_each_pair's_order": {"agree": 10, "disagree": 0}}, "r²SCAN against r²SCAN+rVV10": {"on_each_member's_sign": {"agree": 5, "disagree": 0}, "on_each_pair's_order": {"agree": 10, "disagree": 0}, "mean_difference": -0.72, "mean_absolute_difference_as_percent_of_the_mean_size": 0.8, "mean_absolute_difference_in_changes_between_members_as_percent_of_their_mean_size": 11.1}, "PBEsol against r²SCAN+rVV10": {"on_each_member's_sign": {"agree": 5, "disagree": 0}, "on_each_pair's_order": {"agree": 10, "disagree": 0}, "mean_difference": -0.32, "mean_absolute_difference_as_percent_of_the_mean_size": 0.3, "mean_absolute_difference_in_changes_between_members_as_percent_of_their_mean_size": 4.7}, "LDA against r²SCAN+rVV10": {"on_each_member's_sign": {"agree": 5, "disagree": 0}, "on_each_pair's_order": {"agree": 10, "disagree": 0}, "mean_difference": 2.56, "mean_absolute_difference_as_percent_of_the_mean_size": 2.7, "mean_absolute_difference_in_changes_between_members_as_percent_of_their_mean_size": 15.2}}}]}